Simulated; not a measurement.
{"formula": "Ca3Y5", "space_group": "P4/mmm", "property": "magnetic ground state among collinear orders", "method": {"name": "r²SCAN", "program": "dft", "known_error": "On metals with no moment on V to Ni or in an f shell in our tests, it told rightly whether a magnet has a net moment or is an antiferromagnet in 4 of 7, gave moments to 7 of 18 that have no magnetic order, and made weak magnets' moments several times too large. Its competing phases and elements may have used any of our builds. Put on one zero, their energies agreed within 0.13 meV per atom in nine of ten, but about one magnetic run in fifty ended in another state."}, "notes": ["The moments are spins alone, and a site's is that within a sphere whose radius is about 0.4 of its atom's shortest bond.", "A label such as Ca2 counts that element's sites, in the structure's order.", "r²SCAN can give a metal moments that are too large, or that the real one lacks, and can choose the wrong order."], "caution": "Some of these results are doubtful; see the notes after them.", "structure": {"cell": {"a": 3.726, "c": 21.231}, "sites": [["Ca", "1a", 0, 0, 0], ["Ca", "2h", 0.5, 0.5, 0.1431], ["Y", "1b", 0, 0, 0.5], ["Y", "2g", 0, 0, 0.2773], ["Y", "2h", 0.5, 0.5, 0.388]], "relaxed_in": "r²SCAN", "starting_structure": "a calculated one from the Alexandria database"}, "values": {"magnetic_order": "antiferromagnetic", "kind_of_order_is_decided_in_this_method": true, "net_moment_μB_per_formula_unit": 0.0, "site_moments_μB": {"Ca2": [0.08, -0.08], "Y2": [0.55, -0.55], "Y3": [0.04, -0.04]}, "list_of_orders": [{"order": "the ground state's order (spins opposed in all of the Y2–Y2 pairs at 11.77 Å)", "energy_meV_per_magnetic_atom": -166}, {"order": "spins opposed in none of the Y1–Y1 pairs at 3.73 Å, all of the Y1–Y2 pairs at 4.73 Å and all of the Y2–Y2 pairs at 11.77 Å (0.5 μB on Y)", "energy_meV_per_magnetic_atom": -147}, {"order": "spins opposed in none of the Y1–Y1 pairs at 3.73 Å, all of the Y1–Y2 pairs at 4.73 Å and none of the Y2–Y2 pairs at 11.77 Å (0.5 μB on Y)", "energy_meV_per_magnetic_atom": -113}, {"order": "parallel spins (no moment on Y)", "energy_meV_per_magnetic_atom": 0}]}, "ground_state": {"method": "r²SCAN", "program": "dft", "energy_above_hull_meV_per_atom": 44}, "notes_on_the_results": {"notes": ["By their coarse meshes of k-points, the list's energies can be several meV off.", "Spins are parallel out to 8.33 Å, and opposed in all of the Y2–Y2 pairs at 9.46 Å and in all at 10.16 Å. The spins form alternating (001) layers, 9.5 to 11.8 Å apart.", "This is the lowest state found from 20 collinear starts. The list's distances and energies, per magnetic atom, are from rougher runs with fewer k-points, on one structure close to the final one. With the two compared states relaxed and with the full k-points, this state lies 152 meV per magnetic atom below the state without moments. The list leaves out further states, from −35 up. The atoms that count as magnetic here are 2/5 of the Y."]}}